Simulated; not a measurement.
{"formula": "Co2Se3S", "space_group": "C2/m", "property": "Bader charges", "method": {"name": "r²SCAN+rVV10, with Bader's analysis of the density", "program": "our DFT code", "known_error": "In our tests on over 100 crystals, our DFT code's and VASP's mean charges of an element differed by 0.01 e in the median, and by about 0.3 e at most, in perchlorates, where our DFT code's match a calculation with all the electrons."}, "notes": ["A Bader charge is not an oxidation state: in a salt it's usually smaller, and in an alloy it also counts how the atoms share the space.", "Our own script averages the atoms' charges, and gives any maximum of the density on a bond between two like atoms of a non-metal or metalloid to those atoms.", "Electrons between the atoms, as in an electride, count as an atom's unless the density has a maximum there."], "structure": {"cell": {"a": 11.772, "b": 3.403, "c": 11.79, "beta": 119.81}, "sites": [["Co", "4i", 0.2477, 0, 0.3693], ["Co", "4i", 0.2474, 0, 0.8669], ["Se", "4i", 0.1278, 0, 0.4829], ["Se", "4i", 0.13, 0, 0.9809], ["Se", "4i", 0.3819, 0, 0.7727], ["S", "4i", 0.3606, 0, 0.2651]], "relaxed_in": "r²SCAN+rVV10", "starting_structure": "a calculated one from the Alexandria database"}, "values": {"mean_charges_e": {"Co": 0.58, "Se": -0.23, "S": -0.47}, "mean_basin_volumes_Å3": {"Co": 9.8, "Se": 21.2, "S": 19.4}}, "ground_state": {"method": "r²SCAN+rVV10", "program": "our DFT code", "energy_above_hull_meV_per_atom": 76, "magnetic_order": "none"}, "run_times": {"this_property": ["Our DFT code, r²SCAN+rVV10 single point with Bader charges (12 atoms, 480 k-points): 43 s on 16 vCPUs (Intel Xeon)."]}}